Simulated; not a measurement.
{"series": "On fluorinated wurtzite ZnO(10-10), with 11.9 F per nm², Al(CH₃)₂L hands one L to one Zn atom, and leaves with one of the surface's halogen atoms", "what_changes": "the ligand L", "about": "These values are gathered from the members' own records, and the series may have further members that aren't given here. A pair of members is compared in the methods that have both. The methods disagree on it if two put it in opposite orders, each by more than any stated margin, and it's otherwise too close to tell if one is within that margin. Signs are counted likewise. A percentage is null where the mean size is within the margin. Agreement between methods doesn't show that they're right.", "quantities": [{"quantity": "the barrier from the lowest earlier minimum on the surface to the saddle, in eV", "methods_and_checks": ["A model of a step in thermal atomic layer etching. Materials and reagents are varied systematically, so this pair needn't be a known or workable etch. A star marks what is bound to the surface. Each gas is the one written molecule, though some would condense or form dimers, as those of Al and Ga do strongly. Plane-wave PAW DFT on slabs in the DFT code, with no zero-point terms. A learned potential proposed the structures, r²SCAN+rVV10 converged them, and any other method is a single point on those. This sort missed our check against the temperatures at which chlorosilanes begin to exchange Cl for F on fluoride powders, which tests only an order. Over 14 cases, the path's highest point over the free reagent in r²SCAN+rVV10 put 16 of 22 like pairs (73%) in the measured order, where the mark was 75% and chance gives 50%. No other reagent or sort of surface was tested. Si(CH₃)₄, which doesn't react, lay above SiCl₄ on 5 of the 5 fluorides that have both values, where the mark was 5 of 6. No single step's measured barrier was found. RPBE has no dispersion term, so can put a state that dispersion binds, as it does a large adsorbed molecule, far too high. The methods' agreement is therefore also counted without it. A search with twice the effort and another seed led DFT to a highest saddle or a product over 0.1 eV lower in 8 of 28 repeated cases (by up to 1.19 eV), and to another sort of outcome in 3. On bare oxides alone, it found a lower one in 4 of 7. "], "members": [{"member": "CH₃", "note": "No reliable value was found."}, {"member": "Cl", "note": "F* + AlCl(CH₃)₂ → Cl* + AlF(CH₃)₂. Al goes to a bridging F of the same Zn atom. The Al–F bond is already made at the path's start, and its forming may have a barrier. In r²SCAN+rVV10 this path's own products lie 1.3 eV above the saddle. It's on the prepared surface, which can rebuild to a lower form.", "r²SCAN+rVV10": 0.02, "HSE06-D3(BJ)": 0.05, "rev-vdW-DF2": 0.04, "RPBE": 0.14}, {"member": "H", "note": "F* + AlH(CH₃)₂ → H* + AlF(CH₃)₂. Al goes to a bridging F that isn't bonded to that Zn atom. In r²SCAN+rVV10 this path's own products lie 0.9 eV above the saddle. It's on the prepared surface, which can rebuild to a lower form. Its own record lists a doubt.", "r²SCAN+rVV10": 0.52, "HSE06-D3(BJ)": 0.57, "rev-vdW-DF2": 0.41, "RPBE": 0.36}, {"member": "OCH₃", "note": "F* + Al(CH₃)₂(OCH₃) → OCH₃* + AlF(CH₃)₂. Al goes to a bridging F of the same Zn atom. The Al–F bond is already made at the path's start, and its forming may have a barrier. In r²SCAN+rVV10 this path's own products lie 1.5 eV above the saddle. It's on the prepared surface, which can rebuild to a lower form.", "r²SCAN+rVV10": 0.44, "HSE06-D3(BJ)": 0.51, "rev-vdW-DF2": 0.46, "RPBE": 0.64}], "agreement": {"margin": 0.03, "all methods but RPBE": {"on_each_member's_sign": {"agree": 2, "disagree": 0, "too_close_to_tell": 1}, "on_each_pair's_order": {"agree": 2, "disagree": 1}}, "all methods": {"on_each_member's_sign": {"agree": 2, "disagree": 0, "too_close_to_tell": 1}, "on_each_pair's_order": {"agree": 2, "disagree": 1}}, "HSE06-D3(BJ) against r²SCAN+rVV10": {"on_each_member's_sign": {"agree": 2, "disagree": 0, "too_close_to_tell": 1}, "on_each_pair's_order": {"agree": 3, "disagree": 0}, "mean_difference": 0.05, "mean_absolute_difference_as_percent_of_the_mean_size": 15.3, "mean_absolute_difference_in_changes_between_members_as_percent_of_their_mean_size": 8.0}, "rev-vdW-DF2 against r²SCAN+rVV10": {"on_each_member's_sign": {"agree": 2, "disagree": 0, "too_close_to_tell": 1}, "on_each_pair's_order": {"agree": 2, "disagree": 1}, "mean_difference": -0.0233, "mean_absolute_difference_as_percent_of_the_mean_size": 15.3, "mean_absolute_difference_in_changes_between_members_as_percent_of_their_mean_size": 26.0}, "RPBE against r²SCAN+rVV10": {"on_each_member's_sign": {"agree": 2, "disagree": 0, "too_close_to_tell": 1}, "on_each_pair's_order": {"agree": 2, "disagree": 1}, "mean_difference": 0.0533, "mean_absolute_difference_as_percent_of_the_mean_size": 49.0, "mean_absolute_difference_in_changes_between_members_as_percent_of_their_mean_size": 72.0}}}, {"quantity": "the largest rise on the whole way from the reactants to the products, any desorption included, in eV", "methods_and_checks": ["A model of a step in thermal atomic layer etching. Materials and reagents are varied systematically, so this pair needn't be a known or workable etch. A star marks what is bound to the surface. Each gas is the one written molecule, though some would condense or form dimers, as those of Al and Ga do strongly. Plane-wave PAW DFT on slabs in the DFT code, with no zero-point terms. A learned potential proposed the structures, r²SCAN+rVV10 converged them, and any other method is a single point on those. This sort missed our check against the temperatures at which chlorosilanes begin to exchange Cl for F on fluoride powders, which tests only an order. Over 14 cases, the path's highest point over the free reagent in r²SCAN+rVV10 put 16 of 22 like pairs (73%) in the measured order, where the mark was 75% and chance gives 50%. No other reagent or sort of surface was tested. Si(CH₃)₄, which doesn't react, lay above SiCl₄ on 5 of the 5 fluorides that have both values, where the mark was 5 of 6. No single step's measured barrier was found. RPBE has no dispersion term, so can put a state that dispersion binds, as it does a large adsorbed molecule, far too high. The methods' agreement is therefore also counted without it. A search with twice the effort and another seed led DFT to a highest saddle or a product over 0.1 eV lower in 8 of 28 repeated cases (by up to 1.19 eV), and to another sort of outcome in 3. On bare oxides alone, it found a lower one in 4 of 7. "], "members": [{"member": "CH₃", "note": "F* + Al(CH₃)₃ → CH₃* + AlF(CH₃)₂. Al goes to a bridging F of the same Zn atom. The Al–F bond is already made at the path's start, and its forming may have a barrier. In r²SCAN+rVV10 this path's own products lie 0.7 eV above the saddle. No path was converged up to one of its minima, so a higher saddle may lie there. It's on the prepared surface, which can rebuild to a lower form. Its path ends far above the lowest product."}, {"member": "Cl", "note": "F* + AlCl(CH₃)₂ → Cl* + AlF(CH₃)₂. Al goes to a bridging F of the same Zn atom. The Al–F bond is already made at the path's start, and its forming may have a barrier. In r²SCAN+rVV10 this path's own products lie 1.3 eV above the saddle. It's on the prepared surface, which can rebuild to a lower form. In r²SCAN+rVV10 it is the leaving molecule's desorption (with any later settling of the surface), after the exchange, from the most strongly bound state that a separate search found, into which no path was calculated. Along the path alone it's 1.74 eV.", "r²SCAN+rVV10": 1.86, "HSE06-D3(BJ)": 1.71, "rev-vdW-DF2": 1.45, "RPBE": 0.48}, {"member": "H", "note": "F* + AlH(CH₃)₂ → H* + AlF(CH₃)₂. Al goes to a bridging F that isn't bonded to that Zn atom. In r²SCAN+rVV10 this path's own products lie 0.9 eV above the saddle. It's on the prepared surface, which can rebuild to a lower form. Its path ends far above the lowest product."}, {"member": "OCH₃", "note": "F* + Al(CH₃)₂(OCH₃) → OCH₃* + AlF(CH₃)₂. Al goes to a bridging F of the same Zn atom. The Al–F bond is already made at the path's start, and its forming may have a barrier. In r²SCAN+rVV10 this path's own products lie 1.5 eV above the saddle. It's on the prepared surface, which can rebuild to a lower form. It runs up to products 0.1 eV above their lowest form.", "r²SCAN+rVV10": 1.97, "HSE06-D3(BJ)": 1.8, "rev-vdW-DF2": 1.54, "RPBE": 0.64}], "agreement": {"margin": 0.03, "all methods but RPBE": {"on_each_member's_sign": {"agree": 2, "disagree": 0}, "on_each_pair's_order": {"agree": 1, "disagree": 0}}, "all methods": {"on_each_member's_sign": {"agree": 2, "disagree": 0}, "on_each_pair's_order": {"agree": 1, "disagree": 0}}, "HSE06-D3(BJ) against r²SCAN+rVV10": {"on_each_member's_sign": {"agree": 2, "disagree": 0}, "on_each_pair's_order": {"agree": 1, "disagree": 0}, "mean_difference": -0.16, "mean_absolute_difference_as_percent_of_the_mean_size": 8.4, "mean_absolute_difference_in_changes_between_members_as_percent_of_their_mean_size": 18.2}, "rev-vdW-DF2 against r²SCAN+rVV10": {"on_each_member's_sign": {"agree": 2, "disagree": 0}, "on_each_pair's_order": {"agree": 1, "disagree": 0}, "mean_difference": -0.42, "mean_absolute_difference_as_percent_of_the_mean_size": 21.9, "mean_absolute_difference_in_changes_between_members_as_percent_of_their_mean_size": 18.2}, "RPBE against r²SCAN+rVV10": {"on_each_member's_sign": {"agree": 2, "disagree": 0}, "on_each_pair's_order": {"agree": 1, "disagree": 0}, "mean_difference": -1.35, "mean_absolute_difference_as_percent_of_the_mean_size": 70.8, "mean_absolute_difference_in_changes_between_members_as_percent_of_their_mean_size": 45.5}}}, {"quantity": "the saddle's energy from the gas, in eV", "methods_and_checks": ["A model of a step in thermal atomic layer etching. Materials and reagents are varied systematically, so this pair needn't be a known or workable etch. A star marks what is bound to the surface. Each gas is the one written molecule, though some would condense or form dimers, as those of Al and Ga do strongly. Plane-wave PAW DFT on slabs in the DFT code, with no zero-point terms. A learned potential proposed the structures, r²SCAN+rVV10 converged them, and any other method is a single point on those. This sort missed our check against the temperatures at which chlorosilanes begin to exchange Cl for F on fluoride powders, which tests only an order. Over 14 cases, the path's highest point over the free reagent in r²SCAN+rVV10 put 16 of 22 like pairs (73%) in the measured order, where the mark was 75% and chance gives 50%. No other reagent or sort of surface was tested. Si(CH₃)₄, which doesn't react, lay above SiCl₄ on 5 of the 5 fluorides that have both values, where the mark was 5 of 6. No single step's measured barrier was found. RPBE has no dispersion term, so can put a state that dispersion binds, as it does a large adsorbed molecule, far too high. The methods' agreement is therefore also counted without it. A search with twice the effort and another seed led DFT to a highest saddle or a product over 0.1 eV lower in 8 of 28 repeated cases (by up to 1.19 eV), and to another sort of outcome in 3. On bare oxides alone, it found a lower one in 4 of 7. "], "members": [{"member": "CH₃", "note": "F* + Al(CH₃)₃ → CH₃* + AlF(CH₃)₂. Al goes to a bridging F of the same Zn atom. The Al–F bond is already made at the path's start, and its forming may have a barrier. In r²SCAN+rVV10 this path's own products lie 0.7 eV above the saddle. No path was converged up to one of its minima, so a higher saddle may lie there. It's on the prepared surface, which can rebuild to a lower form. Its own record lists a doubt. Its saddle is very loose, or another motion's.", "r²SCAN+rVV10": -1.18, "HSE06-D3(BJ)": -1.11, "rev-vdW-DF2": -0.97, "RPBE": -0.03}, {"member": "Cl", "note": "F* + AlCl(CH₃)₂ → Cl* + AlF(CH₃)₂. Al goes to a bridging F of the same Zn atom. The Al–F bond is already made at the path's start, and its forming may have a barrier. In r²SCAN+rVV10 this path's own products lie 1.3 eV above the saddle. It's on the prepared surface, which can rebuild to a lower form.", "r²SCAN+rVV10": -2.02, "HSE06-D3(BJ)": -1.9, "rev-vdW-DF2": -1.65, "RPBE": -0.45}, {"member": "H", "note": "F* + AlH(CH₃)₂ → H* + AlF(CH₃)₂. Al goes to a bridging F that isn't bonded to that Zn atom. In r²SCAN+rVV10 this path's own products lie 0.9 eV above the saddle. It's on the prepared surface, which can rebuild to a lower form. Its own record lists a doubt.", "r²SCAN+rVV10": -1.59, "HSE06-D3(BJ)": -1.5, "rev-vdW-DF2": -1.39, "RPBE": -0.59}, {"member": "OCH₃", "note": "F* + Al(CH₃)₂(OCH₃) → OCH₃* + AlF(CH₃)₂. Al goes to a bridging F of the same Zn atom. The Al–F bond is already made at the path's start, and its forming may have a barrier. In r²SCAN+rVV10 this path's own products lie 1.5 eV above the saddle. It's on the prepared surface, which can rebuild to a lower form. At the path's start the gas's O has already taken the site of F144, which has moved 2.2 Å. That move's saddle wasn't sought, and may lie above the given one.", "r²SCAN+rVV10": -2.05, "HSE06-D3(BJ)": -1.82, "rev-vdW-DF2": -1.62, "RPBE": -0.18}], "agreement": {"margin": 0.03, "all methods but RPBE": {"on_each_member's_sign": {"agree": 4, "disagree": 0}, "on_each_pair's_order": {"agree": 5, "disagree": 0, "too_close_to_tell": 1}}, "all methods": {"on_each_member's_sign": {"agree": 3, "disagree": 0, "too_close_to_tell": 1}, "on_each_pair's_order": {"agree": 3, "disagree": 2, "too_close_to_tell": 1}}, "HSE06-D3(BJ) against r²SCAN+rVV10": {"on_each_member's_sign": {"agree": 4, "disagree": 0}, "on_each_pair's_order": {"agree": 5, "disagree": 0, "too_close_to_tell": 1}, "mean_difference": 0.127, "mean_absolute_difference_as_percent_of_the_mean_size": 7.5, "mean_absolute_difference_in_changes_between_members_as_percent_of_their_mean_size": 16.8}, "rev-vdW-DF2 against r²SCAN+rVV10": {"on_each_member's_sign": {"agree": 4, "disagree": 0}, "on_each_pair's_order": {"agree": 5, "disagree": 0, "too_close_to_tell": 1}, "mean_difference": 0.302, "mean_absolute_difference_as_percent_of_the_mean_size": 17.7, "mean_absolute_difference_in_changes_between_members_as_percent_of_their_mean_size": 28.0}, "RPBE against r²SCAN+rVV10": {"on_each_member's_sign": {"agree": 3, "disagree": 0, "too_close_to_tell": 1}, "on_each_pair's_order": {"agree": 3, "disagree": 2, "too_close_to_tell": 1}, "mean_difference": 1.4, "mean_absolute_difference_as_percent_of_the_mean_size": 81.7, "mean_absolute_difference_in_changes_between_members_as_percent_of_their_mean_size": 99.7}}}, {"quantity": "the adsorption energy, in eV", "methods_and_checks": ["A model of a step in thermal atomic layer etching. Materials and reagents are varied systematically, so this pair needn't be a known or workable etch. A star marks what is bound to the surface. Each gas is the one written molecule, though some would condense or form dimers, as those of Al and Ga do strongly. Plane-wave PAW DFT on slabs in the DFT code, with no zero-point terms. A learned potential proposed the structures, r²SCAN+rVV10 converged them, and any other method is a single point on those. This sort missed our check against the temperatures at which chlorosilanes begin to exchange Cl for F on fluoride powders, which tests only an order. Over 14 cases, the path's highest point over the free reagent in r²SCAN+rVV10 put 16 of 22 like pairs (73%) in the measured order, where the mark was 75% and chance gives 50%. No other reagent or sort of surface was tested. Si(CH₃)₄, which doesn't react, lay above SiCl₄ on 5 of the 5 fluorides that have both values, where the mark was 5 of 6. No single step's measured barrier was found. RPBE has no dispersion term, so can put a state that dispersion binds, as it does a large adsorbed molecule, far too high. The methods' agreement is therefore also counted without it. A search with twice the effort and another seed led DFT to a highest saddle or a product over 0.1 eV lower in 8 of 28 repeated cases (by up to 1.19 eV), and to another sort of outcome in 3. On bare oxides alone, it found a lower one in 4 of 7. "], "members": [{"member": "CH₃", "note": "F* + Al(CH₃)₃ → CH₃* + AlF(CH₃)₂. The gas is bound as an adduct, by its Al to the surface's F. It's on the prepared surface, which can rebuild to a lower form. Its own record lists a doubt.", "r²SCAN+rVV10": -1.64, "HSE06-D3(BJ)": -1.6, "rev-vdW-DF2": -1.48, "RPBE": -0.87}, {"member": "Cl", "note": "F* + AlCl(CH₃)₂ → Cl* + AlF(CH₃)₂. The gas is bound as an adduct, by its Al to the surface's F. It's on the prepared surface, which can rebuild to a lower form.", "r²SCAN+rVV10": -2.04, "HSE06-D3(BJ)": -1.95, "rev-vdW-DF2": -1.69, "RPBE": -0.59}, {"member": "H", "note": "F* + AlH(CH₃)₂ → H* + AlF(CH₃)₂. The gas is bound as an adduct, by its Al to the surface's F. It's on the prepared surface, which can rebuild to a lower form. Its own record lists a doubt.", "r²SCAN+rVV10": -2.11, "HSE06-D3(BJ)": -2.07, "rev-vdW-DF2": -1.8, "RPBE": -0.95}, {"member": "OCH₃", "note": "F* + Al(CH₃)₂(OCH₃) → OCH₃* + AlF(CH₃)₂. The gas is bound as an adduct, by its Al to the surface's F. It's on the prepared surface, which can rebuild to a lower form.", "r²SCAN+rVV10": -2.49, "HSE06-D3(BJ)": -2.33, "rev-vdW-DF2": -2.07, "RPBE": -0.82}], "agreement": {"margin": 0.03, "all methods but RPBE": {"on_each_member's_sign": {"agree": 4, "disagree": 0}, "on_each_pair's_order": {"agree": 6, "disagree": 0}}, "all methods": {"on_each_member's_sign": {"agree": 4, "disagree": 0}, "on_each_pair's_order": {"agree": 3, "disagree": 3}}, "HSE06-D3(BJ) against r²SCAN+rVV10": {"on_each_member's_sign": {"agree": 4, "disagree": 0}, "on_each_pair's_order": {"agree": 6, "disagree": 0}, "mean_difference": 0.0825, "mean_absolute_difference_as_percent_of_the_mean_size": 4.0, "mean_absolute_difference_in_changes_between_members_as_percent_of_their_mean_size": 15.6}, "rev-vdW-DF2 against r²SCAN+rVV10": {"on_each_member's_sign": {"agree": 4, "disagree": 0}, "on_each_pair's_order": {"agree": 6, "disagree": 0}, "mean_difference": 0.31, "mean_absolute_difference_as_percent_of_the_mean_size": 15.0, "mean_absolute_difference_in_changes_between_members_as_percent_of_their_mean_size": 31.3}, "RPBE against r²SCAN+rVV10": {"on_each_member's_sign": {"agree": 4, "disagree": 0}, "on_each_pair's_order": {"agree": 3, "disagree": 3}, "mean_difference": 1.26, "mean_absolute_difference_as_percent_of_the_mean_size": 61.0, "mean_absolute_difference_in_changes_between_members_as_percent_of_their_mean_size": 114.1}}}, {"quantity": "the reaction energy, in eV", "methods_and_checks": ["A model of a step in thermal atomic layer etching. Materials and reagents are varied systematically, so this pair needn't be a known or workable etch. A star marks what is bound to the surface. Each gas is the one written molecule, though some would condense or form dimers, as those of Al and Ga do strongly. Plane-wave PAW DFT on slabs in the DFT code, with no zero-point terms. A learned potential proposed the structures, r²SCAN+rVV10 converged them, and any other method is a single point on those. This sort missed our check against the temperatures at which chlorosilanes begin to exchange Cl for F on fluoride powders, which tests only an order. Over 14 cases, the path's highest point over the free reagent in r²SCAN+rVV10 put 16 of 22 like pairs (73%) in the measured order, where the mark was 75% and chance gives 50%. No other reagent or sort of surface was tested. Si(CH₃)₄, which doesn't react, lay above SiCl₄ on 5 of the 5 fluorides that have both values, where the mark was 5 of 6. No single step's measured barrier was found. RPBE has no dispersion term, so can put a state that dispersion binds, as it does a large adsorbed molecule, far too high. The methods' agreement is therefore also counted without it. A search with twice the effort and another seed led DFT to a highest saddle or a product over 0.1 eV lower in 8 of 28 repeated cases (by up to 1.19 eV), and to another sort of outcome in 3. On bare oxides alone, it found a lower one in 4 of 7. "], "members": [{"member": "CH₃", "note": "F* + Al(CH₃)₃ → CH₃* + AlF(CH₃)₂. It's on the prepared surface, which can rebuild to a lower form. The surface after is in the lowest form that was found with the ligand on that atom, and not the path's own. In that form the metal atom has moved by 4.5 Å, and the value includes that. In that form, 1 of the surface's own O has changed site. That state's energy includes this, on which the methods can differ much. Its own record lists a doubt.", "r²SCAN+rVV10": -0.88, "rev-vdW-DF2": -0.97, "RPBE": -0.94, "HSE06-D3(BJ)": -0.8}, {"member": "Cl", "note": "F* + AlCl(CH₃)₂ → Cl* + AlF(CH₃)₂. It's on the prepared surface, which can rebuild to a lower form.", "r²SCAN+rVV10": -0.76, "HSE06-D3(BJ)": -0.79, "rev-vdW-DF2": -0.77, "RPBE": -0.63}, {"member": "H", "note": "F* + AlH(CH₃)₂ → H* + AlF(CH₃)₂. It's on the prepared surface, which can rebuild to a lower form. The surface after is in the lowest form that was found with the ligand on that atom, and not the path's own. In that form the metal atom has moved by 4.3 Å, and the value includes that. In that form, 1 of the surface's own O has changed site. That state's energy includes this, on which the methods can differ much. Its own record lists a doubt.", "r²SCAN+rVV10": -1.11, "rev-vdW-DF2": -1.12, "RPBE": -1.28, "HSE06-D3(BJ)": -1.09, "ωB97M-V": -1.03}, {"member": "OCH₃", "note": "F* + Al(CH₃)₂(OCH₃) → OCH₃* + AlF(CH₃)₂. It's on the prepared surface, which can rebuild to a lower form. The surface after is in the lowest form that was found with the ligand on that atom, and not the path's own.", "r²SCAN+rVV10": -0.64, "rev-vdW-DF2": -0.67, "RPBE": -0.45, "HSE06-D3(BJ)": -0.63, "ωB97M-V": -0.65}], "agreement": {"margin": 0.03, "all methods but RPBE": {"on_each_member's_sign": {"agree": 4, "disagree": 0}, "on_each_pair's_order": {"agree": 5, "disagree": 0, "too_close_to_tell": 1}}, "all methods": {"on_each_member's_sign": {"agree": 4, "disagree": 0}, "on_each_pair's_order": {"agree": 5, "disagree": 0, "too_close_to_tell": 1}}, "rev-vdW-DF2 against r²SCAN+rVV10": {"on_each_member's_sign": {"agree": 4, "disagree": 0}, "on_each_pair's_order": {"agree": 6, "disagree": 0}, "mean_difference": -0.035, "mean_absolute_difference_as_percent_of_the_mean_size": 4.1, "mean_absolute_difference_in_changes_between_members_as_percent_of_their_mean_size": 17.0}, "HSE06-D3(BJ) against r²SCAN+rVV10": {"on_each_member's_sign": {"agree": 4, "disagree": 0}, "on_each_pair's_order": {"agree": 5, "disagree": 0, "too_close_to_tell": 1}, "mean_difference": 0.02, "mean_absolute_difference_as_percent_of_the_mean_size": 4.1, "mean_absolute_difference_in_changes_between_members_as_percent_of_their_mean_size": 22.2}, "ωB97M-V against r²SCAN+rVV10": {"on_each_member's_sign": {"agree": 2, "disagree": 0}, "on_each_pair's_order": {"agree": 1, "disagree": 0}, "mean_difference": 0.035, "mean_absolute_difference_as_percent_of_the_mean_size": 5.1, "mean_absolute_difference_in_changes_between_members_as_percent_of_their_mean_size": 19.1}, "RPBE against r²SCAN+rVV10": {"on_each_member's_sign": {"agree": 4, "disagree": 0}, "on_each_pair's_order": {"agree": 6, "disagree": 0}, "mean_difference": 0.0225, "mean_absolute_difference_as_percent_of_the_mean_size": 16.2, "mean_absolute_difference_in_changes_between_members_as_percent_of_their_mean_size": 83.0}}}]}